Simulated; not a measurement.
{"formula": "La4Rh3Zn", "space_group": "Pmm2", "property": "electric field gradients and quadrupole couplings", "method": {"name": "r²SCAN", "program": "dft", "known_error": "In our tests on 74 crystals, 83 quadrupole couplings of various elements lay typically 10% from the measured ones, and within 25% four times in five, though small ones can be far off."}, "notes": ["The gradients are for atoms at rest. Vzz is the tensor's principal value of largest size. A coupling is the size of eQVzz/h, for the isotope's tabulated quadrupole moment Q (Stone, IAEA, INDC(NDS)-0833, 2021). A site's number counts its element's sites in the structure's order."], "caution": "Some of these results are doubtful; see the notes after them.", "values": {"sites": {"La1": {"Vzz_1e21_V_per_m2": 4.27, "asymmetry": 0.43, "Vzz_axis": "along c (towards a neighbouring Rh)", "isotope": "139La", "quadrupole_coupling_size_MHz": 21.3, "highest_NQR_line_MHz": 4.48}, "La2": {"Vzz_1e21_V_per_m2": 7.69, "asymmetry": 0.38, "Vzz_axis": "along c (towards a neighbouring Rh)", "isotope": "139La", "quadrupole_coupling_size_MHz": 38.3, "highest_NQR_line_MHz": 8.09}, "La3": {"Vzz_1e21_V_per_m2": 3.78, "asymmetry": 0.84, "Vzz_axis": "along c (towards a neighbouring Rh)", "isotope": "139La", "quadrupole_coupling_size_MHz": 18.8, "highest_NQR_line_MHz": 3.73}, "La4": {"Vzz_1e21_V_per_m2": -3.57, "asymmetry": 0.87, "Vzz_axis": "along a", "isotope": "139La", "quadrupole_coupling_size_MHz": 17.8, "highest_NQR_line_MHz": 3.49}, "Rh1": {"Vzz_1e21_V_per_m2": -3.61, "asymmetry": 0.23}, "Rh2": {"Vzz_1e21_V_per_m2": -5.38, "asymmetry": 0.29}, "Rh3": {"Vzz_1e21_V_per_m2": -9.08, "asymmetry": 0.39}, "Zn": {"Vzz_1e21_V_per_m2": 6.26, "asymmetry": 0.5, "isotope": "67Zn", "quadrupole_coupling_size_MHz": 18.5, "highest_NQR_line_MHz": 5.31}}}, "structure": {"cell": {"a": 4.023, "b": 4.51, "c": 10.834}, "sites": [["La", "1a", 0, 0, 0], ["La", "1b", 0, 0.5, 0.2918], ["La", "1c", 0.5, 0, 0.504], ["La", "1d", 0.5, 0.5, 0.767], ["Rh", "1a", 0, 0, 0.738], ["Rh", "1b", 0, 0.5, 0.5432], ["Rh", "1c", 0.5, 0, 0.2061], ["Zn", "1d", 0.5, 0.5, 0.076]], "relaxed_in": "r²SCAN", "starting_structure": "a calculated one from the Alexandria database"}, "ground_state": {"method": "r²SCAN", "program": "dft", "energy_above_hull_meV_per_atom": 37, "magnetic_order": "none"}, "notes_on_the_results": {"notes": ["At Rh1, Rh2, Rh3 and Zn, a coarser mesh of k-points may change the gradient by up to a quarter, or by 0.04 × 10²¹ V/m² where it is small.", "Where the asymmetry is near 1, Vzz's sign and axis say little."]}, "run_times": {"this_property": ["r²SCAN single point with electric field gradients, 2 runs (8 atoms): 27 s (960 k-points) and 44 s (1,920 k-points) on 16 vCPUs (AMD EPYC)."]}}